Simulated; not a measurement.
{"formula": "Mo4Al3", "space_group": "I4/mmm", "property": "optical response and colour of a metal", "method": {"name": "r²SCAN", "program": "dft", "known_error": "In our tests on 21 metals, its reflectance near 633 nm missed the measured one by 4 percentage points in the median, but by 19 to 28 in copper, TiN and AuAl₂, and in an earlier test by 38 in VN."}, "notes": ["The spectrum is that of independent particles, without local fields or spin–orbit coupling. The free electrons' damping isn't calculated, but taken as 0.1 eV. The transitions between bands are smeared by 0.1 eV, and their lifetimes, which would smooth peaks and dips, are left out.", "A reflectance is a flat surface's at normal incidence, and the colour is that of its mirror reflection in daylight. They and ε are means over polarisations. The film is free-standing and has that mean ε, and the sunlight is AM1.5G. The sphere is far smaller than the wavelength, and a value for a range is a mean over photon energy. The dip is the lowest clear local minimum from 390 to 750 nm, and its place is only rough.", "These are the figures of the magnetic order that is given, and can change much with that order. The plasma energy and colour can be far off if the moments are false.", "The lowest plasmon is taken as the first energy at which ε₁ rises through zero with an ε₂ under 2, or under 5 if that zero is sharp. The strongest peak of energy loss can lie far higher. Over 8 eV ε₁ often grazes zero, so the plasmon can be many eV wide, and another zero could have counted. Its energy hasn't been tested against measurement."], "caution": "The crystal's structure or ground state is in some doubt; see the notes after the results.", "structure": {"cell": {"a": 3.234, "c": 20.483}, "sites": [["Mo", "4e", 0, 0, 0.1397], ["Mo", "4e", 0, 0, 0.4267], ["Al", "2a", 0, 0, 0], ["Al", "4e", 0, 0, 0.2864]], "relaxed_in": "r²SCAN", "starting_structure": "a calculated one from the Alexandria database"}, "values": {"unscreened_plasma_energy_of_free_electrons_eV": 3.39, "least_unscreened_plasma_energy_over_polarisations_eV": 2.03, "polarisation_of_plasmon_and_onset": "across c", "lowest_plasmon_eV": 21.81, "interband_onset_eV": null, "reflectance_percent": {"450 nm": 56, "550 nm": 50, "633 nm": 51, "650 nm": 50}, "permittivity_at_633_nm": {"ε1": 19, "ε2": 22}, "dip_in_reflectance": {"wavelength_nm": 720, "reflectance_percent": 48}, "interband_ε2": {"0.5 eV": 25, "0.75 eV": 26, "1 eV": 29, "1.25 eV": 28, "1.5 eV": 21, "2 eV": 23, "3 eV": 26, "5 eV": 14}, "colour_CIELAB": {"L*": 76, "a*": 3, "b*": -4, "C*": 5}, "sunlight_absorbed_by_an_opaque_piece_percent": 47, "daylight_through_a_10_nm_film_percent": 17, "width_of_hyperbolic_range_eV": 0.1, "absorption_of_a_small_sphere_in_water_um2_per_um3": {"400 to 700 nm": 6.7, "700 to 1350 nm": 3.8}, "mean_interband_ε2_from_800_to_2500_nm": 27}, "ground_state": {"method": "r²SCAN", "program": "dft", "energy_above_hull_meV_per_atom": 75, "magnetic_order": "ferromagnetic", "kind_of_order_is_decided_in_this_method": false}, "notes_on_the_results": {"notes": ["The free electrons' plasma energy is 3.39 eV (3.9 across c and 2.0 along c). The plasmon is given for light polarised across c, where the crystal conducts best. That polarisation's ε₁ first rises through zero at 0.73 eV, but with an ε₂ of 23 that is too damped to count as a plasmon. The lowest zero that is sharp, or has little loss, is the plasmon at 21.81 eV.", "Up to 8 eV, the mean ε₂ of the transitions between bands has local peaks of 30 at 1.1 eV, 30 at 2.8 eV and 29 at 3.6 eV. For light polarised across c, the ε₂ of the transitions between bands is already over 1 at 0.3 eV, the lowest energy that is looked at, so no onset is given. A clear window, in which it stays under 1 just above the plasmon, is looked for only where the plasmon lies under 5 eV.", "At 633 nm, depending on the polarisation, it reflects 53% across c and 48% along c, a contrast of 5 points.", "The absorption of a small sphere of it in water has no strong, clear peak between 0.5 and 5 eV, but rises to 36 μm² per μm³ by 5 eV. The sphere's plasmon needs ε₁ near −3.5 and a small ε₂.", "From 0.32 eV to 0.42 eV the crystal is hyperbolic: ε₁ is negative for one polarisation and positive for another, and in both larger in size than ε₂. The loss matters least at 0.36 eV, where ε is −66 + 43i across c and 32 + 20i along c. Its lower end is set by the positive ε₁, and just beyond it ε is 19 + 22i along c. Its upper end is set by the negative ε₁, and just beyond it ε is −34 + 37i across c.", "The remaining notes are on the crystal's structure and ground state.", "The magnetic order is undecided, since the lowest states are too close to rank with confidence. DFT often gives a metal weak moments that the real one lacks, so this one's may not be real."]}, "run_times": {"this_property": ["r²SCAN single point with independent-particle optics (7 atoms, 1,024 k-points, 512-point k-mesh for the optics, 87 bands, k·p interpolation between the k-points, spin-polarised): 89 s on 4 vCPUs (AMD EPYC)."]}}